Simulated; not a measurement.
{"formula": "K2ThO3", "space_group": "C2/m", "property": "spin–orbit splittings at the band edges", "method": {"name": "r²SCAN with spin–orbit coupling", "program": "dft", "known_error": "In our tests on 11 semiconductors with no atom heavier than tellurium, r²SCAN's split-off energies were typically 5% under the measured ones (in Carrier and Wei, arXiv:cond-mat/0403409), while its gaps are usually too narrow, and its spin splittings have had only one test against measurement (Sakano et al., arXiv:1205.3005)."}, "notes": ["The bands, and so the gap, were made self-consistent with spin–orbit coupling, with no atom moved.", "The crystal has an inversion, which with time reversal keeps every level twofold, so no band's spins are split.", "Coordinates of k are in the reciprocal axes of the conventional cell.", "The remaining notes are on the crystal's structure and ground state.", "The gap in r²SCAN is typically 20 to 30% too narrow, by our tests.", "With spin–orbit coupling a gap in r²SCAN is usually too narrow, so it needn't be nearer the real one than the gap without."], "structure": {"cell": {"a": 6.428, "b": 11.089, "c": 6.632, "beta": 109.3}, "sites": [["K", "2a", 0, 0, 0], ["K", "2d", 0, 0.5, 0.5], ["K", "4g", 0, 0.3436, 0], ["Th", "4h", 0, 0.1673, 0.5], ["O", "4i", 0.1851, 0, 0.6974], ["O", "8j", 0.2403, 0.1918, 0.3024]], "relaxed_in": "r²SCAN", "starting_structure": "a calculated one from the Alexandria database"}, "values": {"r²SCAN_gap_without_the_coupling_eV": 4.36, "r²SCAN_gap_with_the_coupling_eV": 4.18, "valence_top_at": "near k = (0, 0, 0.42)", "conduction_bottom_at": "Γ", "valence_spin_splitting_meV": 0, "valence_spin_splitting_coefficient_α_eV_Å": 0, "conduction_spin_splitting_meV": 0, "conduction_spin_splitting_coefficient_α_eV_Å": 0}, "ground_state": {"method": "r²SCAN", "program": "dft", "energy_above_hull_meV_per_atom": 0, "magnetic_order": "none"}, "notes_on_the_results": {"notes": ["Without the coupling, neither edge is a threefold level that lies clear of the other bands, so no split-off energy is given."]}, "run_times": {"this_property": ["r²SCAN+SOC single point with band energies (12 atoms, 36 k-points, with a search for the band edges over many further k-points): 14 s on 16 vCPUs (Intel Xeon)."]}}